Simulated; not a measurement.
{"material": "amorphous SiO₂/largely crystalline HfO₂ with an oxide layer of 75% Sr and 25% V", "family": "dipole layers between amorphous silica and largely crystalline hafnia", "design": {"dopant": "V", "codopant": "Sr", "share": 75}, "added_cations_1e14_per_cm2": {"Sr": 5.44, "V": 1.81}, "method": "Learned potentials made this structure. NEP89 quenched the two films, and PET-MAD relaxed them, and then, with every mass set to 25 u, melted the middle of the stack at 5000 K, held it at 3200 K for 4.5 ps, cooled it to 1400 K in 9 ps and then to 100 K, and relaxed it. r²SCAN at 500 eV (PAW, Γ point, dipole correction) then relaxed it for up to 12 steps, towards 0.12 eV/Å. Atoms tagged 0 stayed where the potentials put them, and those tagged 2 moved as one body. The undoped stacks' and crystalline oxides' values were calculated beforehand in the DFT code, with the same PAW files. A threshold shift is the vacuum step of a blank, which is the same stack with a layer of HfO₂, less this stack's.", "check_against_measurements": "This method missed its check: for six elements, differences between mean shifts were 0.32 V off, where 0.25 was allowed and predicting no change gives 0.44. That supports a large change's direction, and not its size. The other quantities are unchecked. Measured with Sr alone, in other stacks: the most negative of five caps of unknown dose (Kirsch et al., Applied Physics Letters, 2008), whose shifts were 0.25 to 0.6 V in size (Sivasubramani et al., VLSI Symposium 2007). No measured shift was compared for V.", "limits": "There is no silicon channel, gate metal or fixed charge, and the layer was put at the interface by hand. The potentials have no explicit long-range electrostatics. PET-MAD's energies favour large dipoles more than r²SCAN's do, so it probably exaggerates differences between layers. The slab's free faces can set its gap. The melt's height is fixed by an assumed volume for each oxide, which the added thickness mostly repeats.", "note": "This is one small glass. Its step scatters from glass to glass by 0.6 to 1.2 V, depending on the layer, so only the mean of many is a prediction. A state's shares are as the DFT code divides it among the atoms, and another division would give other shares.", "zero_of_the_shifts": "The blank only adds HfO₂ to HfO₂, which should shift nothing, yet its vacuum step lies 0.26 ± 0.05 V from that of the stack with no layer, for an unknown cause. So the zero of these shifts is unsure by about that much, and those from the blank were mostly more negative than the measured ones.", "threshold_shift_of_all_cells_V": {"mean": -0.966, "standard_error": 0.083, "cells": 128, "mean_from_the_stack_with_no_layer": -0.702}, "r2SCAN": {"vacuum_step_hafnia_less_silica_eV": -1.172, "slab_gap_eV": 2.749, "highest_filled_state_shares": {"Si": 0.0, "O": 0.95, "Hf": 0.03, "V": 0.01, "Sr": 0.01}, "lowest_empty_state_shares": {"Si": 0.01, "O": 0.27, "Hf": 0.01, "V": 0.7, "Sr": 0.01}, "threshold_shift_V": -0.224, "largest_force_left_eV_per_angstrom": 0.082, "dopants": {"Sr": {"effective_coordination_number": 4.95, "oxygen_bond_angstrom": 2.486, "share_of_its_oxygens_on_Si": 0.28, "share_of_its_oxygens_on_Hf": 0.56}, "V": {"effective_coordination_number": 3.76, "oxygen_bond_angstrom": 1.708, "share_of_its_oxygens_on_Si": 0.12, "share_of_its_oxygens_on_Hf": 0.38}}, "Si_O_Si_bridges": 46, "oxygens_on_one_Si": 5, "O_O_bonds": 0}, "structure_from_the_learned_potentials": {"cell_angstrom": [10.5, 10.5, 29.0], "elements": "Si O O Si O O O O O O O O O O Si O O O O Si O Si O Si O O O Si O O Si O Si Si O O O O O Si O O Si Si Si Si Si O O O O O O Si Si O O O Si Si Si Si O O O O O O Si Si O O O O Hf O O Hf Hf O O Hf O O O O O Hf Hf O O Hf Hf O O Hf O O O O O Hf O O O Hf Hf Hf O O Hf O O O Hf O O O O O O O O Hf O Hf Hf Hf Hf O O O O O O O O Hf Hf Hf Hf O O O V O O O O V O O O Sr O Sr Sr Sr Sr O O O Sr", "tags": "1001111100110100100000001010110110011001000101000001100100111100111110012212212222211111122211212111212122211212122211221122112121112212122211111111111111111111111", "positions_angstrom": [[5.608, 4.732, 9.599], [6.033, 1.217, 6.134], [3.886, 8.082, 8.45], [2.997, 3.42, 10.74], [4.236, 0.078, 12.444], [0.719, 9.043, 11.809], [10.339, 0.041, 9.836], [7.952, 2.77, 11.753], [4.447, 2.524, 7.86], [1.002, 2.716, 5.097], [3.593, 2.702, 12.05], [7.401, 0.098, 12.473], [8.086, 0.843, 7.82], [1.534, 7.923, 9.608], [3.244, 1.565, 8.39], [6.092, 9.52, 7.666], [6.405, 3.274, 9.64], [9.304, 9.105, 7.869], [6.905, 5.936, 5.862], [1.547, 9.244, 5.701], [5.449, 5.414, 8.113], [9.769, 4.477, 8.33], [0.288, 3.91, 7.229], [2.596, 6.413, 5.824], [6.475, 5.714, 10.507], [10.462, 9.365, 5.422], [7.915, 9.232, 10.127], [6.982, 0.121, 6.836], [9.589, 5.243, 11.924], [4.077, 4.478, 10.171], [2.14, 1.703, 5.712], [0.036, 5.401, 9.479], [0.446, 5.226, 11.102], [4.805, 9.402, 8.637], [7.857, 9.764, 5.768], [8.971, 3.4, 9.211], [1.544, 4.032, 11.108], [8.753, 5.523, 7.639], [1.642, 5.239, 5.226], [3.146, 1.254, 12.633], [5.622, 3.816, 5.961], [9.032, 7.354, 5.805], [8.516, 5.862, 6.075], [7.462, 9.131, 11.776], [4.952, 2.414, 6.31], [0.402, 0.099, 11.375], [9.152, 8.893, 6.233], [4.192, 6.049, 5.804], [2.104, 0.169, 5.16], [2.278, 7.878, 5.119], [9.487, 4.816, 5.214], [2.732, 2.164, 9.757], [3.303, 8.268, 11.593], [5.515, 5.344, 6.477], [2.284, 7.912, 8.201], [5.108, 9.679, 10.167], [2.138, 6.531, 7.379], [2.01, 1.713, 7.348], [8.781, 10.372, 9.108], [1.762, 7.961, 11.209], [8.367, 1.395, 12.629], [7.828, 2.635, 10.087], [3.814, 0.082, 8.228], [1.738, 9.137, 7.304], [1.795, 0.824, 11.856], [9.858, 0.86, 12.318], [5.952, 8.529, 12.152], [8.433, 7.984, 12.288], [4.605, 9.236, 11.635], [0.465, 4.179, 5.639], [3.65, 2.209, 5.362], [1.298, 6.507, 11.718], [7.315, 10.149, 23.837], [2.067, 3.138, 23.854], [7.121, 8.425, 19.673], [2.067, 10.142, 23.842], [4.51, 6.635, 23.903], [10.318, 6.516, 18.332], [5.939, 3.138, 22.362], [9.754, 3.142, 23.9], [7.314, 3.145, 23.83], [0.694, 10.143, 22.37], [9.756, 6.645, 23.894], [9.68, 6.146, 16.53], [1.077, 8.166, 15.141], [6.047, 10.172, 20.286], [0.896, 10.222, 20.283], [5.386, 3.201, 18.075], [7.462, 5.203, 19.798], [2.066, 6.645, 23.852], [4.51, 3.133, 23.898], [0.696, 3.144, 22.379], [2.41, 5.096, 19.766], [9.207, 1.803, 19.352], [10.079, 4.893, 22.085], [1.98, 8.34, 19.673], [2.103, 8.39, 21.89], [1.112, 1.42, 18.108], [9.407, 3.114, 16.619], [6.23, 8.48, 17.998], [7.351, 8.392, 21.885], [7.904, 1.608, 16.058], [10.078, 8.394, 22.079], [1.254, 3.13, 20.186], [2.106, 4.895, 21.897], [8.609, 8.393, 23.467], [3.359, 1.385, 23.475], [7.327, 1.187, 19.787], [9.149, 4.642, 18.85], [7.353, 4.9, 21.881], [2.403, 1.192, 19.72], [4.51, 10.135, 23.901], [0.153, 8.54, 18.507], [9.756, 10.143, 23.893], [8.606, 1.393, 23.464], [7.35, 1.394, 21.879], [4.181, 2.786, 16.395], [6.597, 5.096, 17.971], [10.078, 1.396, 22.08], [4.823, 1.386, 22.079], [8.472, 9.949, 19.587], [3.927, 4.513, 18.604], [4.828, 4.889, 22.088], [3.358, 8.385, 23.476], [6.48, 3.219, 20.019], [8.118, 4.808, 16.491], [8.606, 4.893, 23.467], [10.064, 10.422, 18.492], [5.94, 10.139, 22.368], [1.159, 4.737, 18.111], [6.632, 1.399, 17.941], [0.814, 6.493, 20.224], [2.103, 1.398, 21.891], [4.826, 8.387, 22.085], [3.342, 6.854, 19.926], [7.316, 6.644, 23.846], [9.093, 0.22, 16.811], [0.697, 6.644, 22.376], [5.945, 6.639, 22.373], [3.362, 4.886, 23.481], [10.421, 3.114, 18.513], [5.95, 0.871, 15.313], [6.134, 6.649, 20.271], [3.11, 9.849, 19.099], [4.858, 2.128, 14.918], [5.458, 3.209, 13.876], [8.097, 1.079, 10.1], [1.962, 7.188, 17.768], [7.797, 5.569, 14.785], [2.313, 7.491, 16.013], [3.217, 1.571, 14.247], [2.725, 5.93, 15.436], [6.729, 3.273, 16.313], [9.752, 6.985, 13.99], [3.715, 8.429, 16.123], [4.796, 10.261, 17.41], [2.076, 3.805, 15.981], [7.05, 4.83, 12.736], [8.497, 6.926, 9.943], [8.543, 6.964, 19.345], [4.086, 1.877, 18.996], [8.332, 1.887, 14.153], [4.696, 6.718, 17.815]]}, "structure_after_r2SCAN": {"cell_angstrom": [10.5, 10.5, 29.0], "elements": "Si O O Si O O O O O O O O O O Si O O O O Si O Si O Si O O O Si O O Si O Si Si O O O O O Si O O Si Si Si Si Si O O O O O O Si Si O O O Si Si Si Si O O O O O O Si Si O O O O Hf O O Hf Hf O O Hf O O O O O Hf Hf O O Hf Hf O O Hf O O O O O Hf O O O Hf Hf Hf O O Hf O O O Hf O O O O O O O O Hf O Hf Hf Hf Hf O O O O O O O O Hf Hf Hf Hf O O O V O O O O V O O O Sr O Sr Sr Sr Sr O O O Sr", "tags": "1001111100110100100000001010110110011001000101000001100100111100111110012212212222211111122211212111212122211212122211221122112121112212122211111111111111111111111", "positions_angstrom": [[5.629, 4.734, 9.595], [6.033, 1.217, 6.134], [3.886, 8.082, 8.45], [3.034, 3.414, 10.737], [4.265, 0.054, 12.46], [0.75, 9.063, 11.806], [10.358, 0.057, 9.835], [7.948, 2.767, 11.754], [4.447, 2.524, 7.86], [1.002, 2.716, 5.097], [3.677, 2.664, 12.004], [7.448, 0.096, 12.485], [8.086, 0.843, 7.82], [1.534, 7.93, 9.607], [3.244, 1.565, 8.39], [6.092, 9.52, 7.666], [6.408, 3.268, 9.627], [9.304, 9.105, 7.869], [6.905, 5.936, 5.862], [1.547, 9.244, 5.701], [5.449, 5.414, 8.113], [9.769, 4.477, 8.33], [0.288, 3.91, 7.229], [2.596, 6.413, 5.824], [6.516, 5.708, 10.493], [10.462, 9.365, 5.422], [7.938, 9.235, 10.128], [6.982, 0.121, 6.836], [9.627, 5.214, 11.926], [4.099, 4.484, 10.164], [2.14, 1.703, 5.712], [0.066, 5.381, 9.477], [0.481, 5.213, 11.101], [4.805, 9.402, 8.637], [7.857, 9.764, 5.768], [8.971, 3.405, 9.209], [1.597, 4.037, 11.15], [8.753, 5.523, 7.639], [1.642, 5.239, 5.226], [3.193, 1.246, 12.629], [5.622, 3.816, 5.961], [9.032, 7.354, 5.805], [8.516, 5.862, 6.075], [7.495, 9.134, 11.777], [4.952, 2.414, 6.31], [0.432, 0.119, 11.371], [9.152, 8.893, 6.233], [4.192, 6.049, 5.804], [2.104, 0.169, 5.16], [2.278, 7.878, 5.119], [9.487, 4.816, 5.214], [2.72, 2.177, 9.746], [3.327, 8.254, 11.583], [5.515, 5.344, 6.477], [2.284, 7.912, 8.201], [5.116, 9.681, 10.165], [2.138, 6.531, 7.379], [2.01, 1.713, 7.348], [8.795, 10.373, 9.107], [1.778, 7.968, 11.205], [8.395, 1.409, 12.634], [7.831, 2.636, 10.089], [3.814, 0.082, 8.228], [1.738, 9.137, 7.304], [1.832, 0.837, 11.858], [9.893, 0.896, 12.314], [5.986, 8.525, 12.14], [8.47, 7.985, 12.281], [4.631, 9.224, 11.633], [0.465, 4.179, 5.639], [3.65, 2.209, 5.362], [1.308, 6.515, 11.708], [7.369, 10.27, 23.835], [2.121, 3.258, 23.852], [7.15, 8.545, 19.664], [2.122, 10.263, 23.84], [4.565, 6.756, 23.901], [10.347, 6.632, 18.331], [5.994, 3.259, 22.361], [9.809, 3.262, 23.898], [7.369, 3.266, 23.828], [0.749, 10.264, 22.368], [9.81, 6.766, 23.892], [9.714, 6.239, 16.531], [1.124, 8.241, 15.092], [6.088, 10.289, 20.287], [0.938, 10.342, 20.28], [5.412, 3.302, 18.071], [7.487, 5.322, 19.79], [2.121, 6.766, 23.851], [4.565, 3.253, 23.896], [0.751, 3.265, 22.377], [2.446, 5.206, 19.763], [9.248, 1.914, 19.368], [10.134, 5.013, 22.083], [2.006, 8.46, 19.662], [2.158, 8.511, 21.888], [1.147, 1.547, 18.103], [9.432, 3.212, 16.629], [6.257, 8.596, 17.99], [7.406, 8.513, 21.883], [7.928, 1.7, 16.072], [10.132, 8.515, 22.077], [1.293, 3.244, 20.189], [2.16, 5.016, 21.895], [8.664, 8.514, 23.465], [3.413, 1.506, 23.474], [7.364, 1.3, 19.788], [9.181, 4.753, 18.86], [7.407, 5.021, 21.879], [2.435, 1.305, 19.716], [4.564, 10.256, 23.899], [0.171, 8.66, 18.509], [9.81, 10.264, 23.891], [8.66, 1.514, 23.462], [7.404, 1.514, 21.877], [4.187, 2.841, 16.396], [6.627, 5.206, 17.963], [10.133, 1.517, 22.078], [4.878, 1.507, 22.077], [8.503, 10.066, 19.571], [3.967, 4.616, 18.615], [4.883, 5.01, 22.086], [3.413, 8.506, 23.474], [6.509, 3.335, 20.008], [8.152, 4.896, 16.499], [8.661, 5.013, 23.466], [10.098, 10.54, 18.491], [5.995, 10.259, 22.366], [1.196, 4.842, 18.113], [6.664, 1.496, 17.938], [0.854, 6.607, 20.213], [2.157, 1.518, 21.889], [4.881, 8.507, 22.083], [3.367, 6.971, 19.892], [7.371, 6.765, 23.845], [9.125, 0.322, 16.813], [0.752, 6.764, 22.374], [6.0, 6.76, 22.371], [3.416, 5.007, 23.479], [10.454, 3.23, 18.529], [5.992, 0.952, 15.311], [6.169, 6.77, 20.269], [3.125, 9.964, 19.064], [4.886, 2.197, 14.922], [5.47, 3.286, 13.877], [8.113, 1.087, 10.094], [1.958, 7.303, 17.744], [7.877, 5.593, 14.766], [2.342, 7.561, 15.99], [3.265, 1.597, 14.238], [2.721, 5.981, 15.441], [6.748, 3.37, 16.308], [9.803, 7.023, 14.008], [3.751, 8.488, 16.098], [4.813, 10.358, 17.382], [2.043, 3.844, 15.949], [7.071, 4.859, 12.743], [8.545, 6.927, 9.974], [8.561, 7.078, 19.324], [4.116, 1.984, 19.0], [8.374, 1.92, 14.155], [4.73, 6.82, 17.811]]}, "run_times": ["melt and quench of 2 cells with the learned potential PET-MAD, 64 runs (163 atoms): 2,560 to 5,248 s each on 4 vCPUs (AMD EPYC, Intel Xeon).", "r²SCAN relaxation, 128 runs (163 atoms): 107 to 1,574 s each on 16 vCPUs (AMD EPYC, Intel Xeon).", "HSE06 single point, 4 runs (163 atoms): 439 to 1,027 s each on 16 vCPUs (AMD EPYC, Intel Xeon)."]}